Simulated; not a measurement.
{"formula": "CuHg2GaS4", "space_group": "I-4", "property": "shifts of the vibrations at Γ with pressure", "method": {"name": "harmonic modes at Γ, from force constants by perturbation theory in r²SCAN, in cells with 1% less and more volume, with the shape and atoms relaxed", "program": "The DFT code, with our own scripts for the modes and their slopes", "known_error": "In our tests on 14 insulators without moments, half of 62 measured slopes, all under 10 cm⁻¹ per GPa, were met within 0.4, and nine in ten within 1.1."}, "notes": ["A Grüneisen parameter is −d ln ν/d ln V, and a slope is that times the frequency over the bulk modulus, both at zero pressure and 0 K.", "Under 50 cm⁻¹ neither a Grüneisen parameter nor a slope counts as a value, since a small error in the forces can change them much.", "In our tests, two codes' Grüneisen parameters differed by up to 0.15 for lines above 170 cm⁻¹, and mostly by up to 0.4 for those from 90 to 150, and none under 90 was compared. For a line near 90 cm⁻¹ that pressure softens fast, they were −5.9 and −4.4.", "Polar modes are taken at their transverse frequencies.", "The values leave out spin–orbit coupling.", "The remaining notes are on the crystal's structure and ground state.", "r²SCAN puts Cu's and Ag's filled d levels too high, so such a compound's gap is typically 0.6 to 1.1 eV too narrow, and can close."], "values": {"highest_mode_slope_cm-1_per_GPa": 7.9, "highest_mode_gruneisen_parameter": 1.63, "least_gruneisen_parameter_of_modes_from_50_cm-1": 0.6, "modes": [{"frequency_cm-1": 36, "symmetry": "E", "allowed_in": "Raman and infrared", "gruneisen_parameter": null, "slope_cm-1_per_GPa": null, "kinetic_energy_and_motion": "Hg 88%"}, {"frequency_cm-1": 45, "symmetry": "B", "allowed_in": "Raman and infrared", "gruneisen_parameter": null, "slope_cm-1_per_GPa": null, "kinetic_energy_and_motion": "Hg 52%, Cu 26%"}, {"frequency_cm-1": 47, "symmetry": "B", "allowed_in": "Raman and infrared", "gruneisen_parameter": null, "slope_cm-1_per_GPa": null, "kinetic_energy_and_motion": "Hg 73%, Ga 18%"}, {"frequency_cm-1": 82, "symmetry": "E", "allowed_in": "Raman and infrared", "gruneisen_parameter": 0.6, "slope_cm-1_per_GPa": 0.7, "kinetic_energy_and_motion": "Cu 40%, Hg 24%, Ga 21%"}, {"frequency_cm-1": 136, "symmetry": "E", "allowed_in": "Raman and infrared", "gruneisen_parameter": 1.9, "slope_cm-1_per_GPa": 3.6, "kinetic_energy_and_motion": "Cu 36%, Ga 29%, Hg 19%"}, {"frequency_cm-1": 143, "symmetry": "B", "allowed_in": "Raman and infrared", "gruneisen_parameter": 2.3, "slope_cm-1_per_GPa": 4.6, "kinetic_energy_and_motion": "Cu 57%, Ga 18%, S 16%"}, {"frequency_cm-1": 226, "symmetry": "B", "allowed_in": "Raman and infrared", "gruneisen_parameter": 1.12, "slope_cm-1_per_GPa": 3.6, "kinetic_energy_and_motion": "S 72%, Ga 23%"}, {"frequency_cm-1": 229, "symmetry": "E", "allowed_in": "Raman and infrared", "gruneisen_parameter": 1.59, "slope_cm-1_per_GPa": 5.2, "kinetic_energy_and_motion": "S 75%, Ga 17%"}, {"frequency_cm-1": 255, "symmetry": "E", "allowed_in": "Raman and infrared", "gruneisen_parameter": 1.92, "slope_cm-1_per_GPa": 7.0, "kinetic_energy_and_motion": "S 89%"}, {"frequency_cm-1": 268, "symmetry": "A", "allowed_in": "Raman", "gruneisen_parameter": 1.41, "slope_cm-1_per_GPa": 5.4, "kinetic_energy_and_motion": "S 100%"}, {"frequency_cm-1": 274, "symmetry": "A", "allowed_in": "Raman", "gruneisen_parameter": 1.69, "slope_cm-1_per_GPa": 6.6, "kinetic_energy_and_motion": "S 100%"}, {"frequency_cm-1": 293, "symmetry": "B", "allowed_in": "Raman and infrared", "gruneisen_parameter": 1.73, "slope_cm-1_per_GPa": 7.2, "kinetic_energy_and_motion": "S 93%; stretches Cu–S"}, {"frequency_cm-1": 327, "symmetry": "A", "allowed_in": "Raman", "gruneisen_parameter": 1.46, "slope_cm-1_per_GPa": 6.8, "kinetic_energy_and_motion": "S 100%; stretches Ga–S"}, {"frequency_cm-1": 327, "symmetry": "E", "allowed_in": "Raman and infrared", "gruneisen_parameter": 1.74, "slope_cm-1_per_GPa": 8.2, "kinetic_energy_and_motion": "S 79%, Ga 20%; stretches Ga–S"}, {"frequency_cm-1": 339, "symmetry": "B", "allowed_in": "Raman and infrared", "gruneisen_parameter": 1.63, "slope_cm-1_per_GPa": 7.9, "kinetic_energy_and_motion": "S 77%, Ga 23%; stretches Ga–S"}], "bulk_modulus_GPa": 70, "percent_change_of_axes_for_1_percent_of_volume": {"a": 0.3, "c": 0.39}}, "structure": {"cell": {"a": 5.661, "c": 10.972}, "sites": [["Cu", "2a", 0, 0, 0], ["Hg", "2b", 0, 0, 0.5], ["Hg", "2c", 0, 0.5, 0.25], ["Ga", "2d", 0, 0.5, 0.75], ["S", "8g", 0.2075, 0.2506, 0.8758]], "relaxed_in": "r²SCAN", "starting_structure": "a calculated one from the Alexandria database"}, "ground_state": {"method": "r²SCAN", "program": "dft", "energy_above_hull_meV_per_atom": 17, "magnetic_order": "none"}, "notes_on_the_results": {"notes": ["A separate calculation of its harmonic spectrum, by frozen waves, found no imaginary mode at its own wavevectors."]}, "run_times": {"this_property": ["r²SCAN relaxation in a fixed cell, 5 runs (8 atoms, 245 k-points): from 7 s (1 step) to 11 s (3 steps) on 16 vCPUs (AMD EPYC), summing to 44 s.", "r²SCAN DFPT Γ-point phonons with their ground state, 4 runs (8 atoms): from 28 s (245 k-points) to 86 s (864 k-points) on 16 vCPUs (AMD EPYC), summing to 4.6 min.", "Together these used 85 vCPU-minutes."]}}